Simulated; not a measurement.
{"formula": "CsYCoCl6", "space_group": "C2", "property": "orbital make-up of the electronic states", "method": {"name": "r²SCAN+U+rVV10 (U = 2.3 eV on Co), with Löwdin's projections of the states", "program": "our DFT code", "known_error": "In our tests on eleven compounds of Cr to Ni, VASP's U, which acts on other orbitals than our DFT code's, gave the d states 1 to 9 points more of the valence edge, in one made the lowest empty state another band's, and moved the d states' centre up by up to 0.4 eV and the anion's p down by up to 0.6 in the five where those were compared, while another choice of orbitals often changes a share by 10 to 60% of itself."}, "notes": ["Our DFT code projects the states on free atoms' orbitals, made orthogonal by Löwdin's method, and our own script averages over energy, so counts and shares are approximate.", "A shell's centre is the mean energy of the middle 80% of its filled states, over all its element's atoms, and its marks are the means around their 10% and 90% points. Its count includes its share of the bonds, so a formally empty shell has one too.", "Energies are from the valence-band top, and states are counted down to −12 eV, or −17 for Cs 5p, Y 4d and Cl 3p. A shell may have gaps between its marks, so its centre is a mean and needn't be a level. Weight in a distant band can pull a mark far out, and the centre too.", "The U lowers the filled states of the shell that it acts on and raises the empty ones, so these figures depend on its size.", "The shares of the highest filled and the lowest empty state are means over any states that are degenerate with them. Those within 0.3 eV can differ, since a flatter band nearby can outweigh that state.", "The rest of the states lies in shells that aren't named, such as most elements' outer s, or in no orbital, as between the atoms. Most metals' empty p shells aren't projected on, so their neighbours' counts and shares take in part of that weight.", "The empty d shell of Cs isn't projected on, so the other atoms' shares take in part of that weight.", "The d shell of Y is wide enough to take in part of the neighbours' states, so its weight in the filled states can be too high.", "These states are calculated without spin–orbit coupling, which would split Cs 5p.", "The remaining notes are on the crystal's structure and ground state.", "The crystal's structure is within 0.1 Å of space group P312.", "In our tests on five chlorides and bromides, the gap in r²SCAN with a U was up to 1.5 eV too narrow.", "r²SCAN+U+rVV10 can choose the wrong magnetic order, or give one to a crystal that really has none.", "With a U, an order of the d orbitals can distort a crystal far more than it really does."], "caution": "The crystal's structure or ground state is in some doubt; see the notes after the results.", "structure": {"cell": {"a": 6.581, "b": 11.46, "c": 7.728, "beta": 90.01}, "sites": [["Cs", "2a", 0, 0, 0], ["Y", "2b", 0, 0.6661, 0.5], ["Co", "2b", 0, 0.3335, 0.5], ["Cl", "4c", 0.1253, 0.4902, 0.3084], ["Cl", "4c", 0.1679, 0.1889, 0.3123], ["Cl", "4c", 0.1978, 0.8207, 0.3117]], "relaxed_in": "r²SCAN+U+rVV10 (U = 2.3 eV on Co)", "starting_structure": "a calculated one from the Alexandria database"}, "values": {"filled_shells": {"Cs 5p": {"electrons_per_atom": 6.0, "centre_eV": -6.05, "lower_mark_eV": -6.1, "upper_mark_eV": -5.7}, "Y 4d": {"electrons_per_atom": 1.6, "centre_eV": null, "lower_mark_eV": null, "upper_mark_eV": -1.0}, "Co 3d": {"electrons_per_atom": 7.2, "centre_eV": -2.61, "lower_mark_eV": -4.3, "upper_mark_eV": -0.2}, "Cl 3p": {"electrons_per_atom": 5.6, "centre_eV": -1.48, "lower_mark_eV": -2.9, "upper_mark_eV": -0.5}}, "shares_within_0.3_eV_of_the_valence_band_top_percent": {"Cl 3p": 65, "Co 3d": 33, "the rest": 1}, "shares_within_0.3_eV_of_the_conduction_band_bottom_percent": {"Co 3d": 94, "Cl 3p": 3, "Y 4d": 1, "the rest": 2}, "shares_of_the_highest_filled_state_percent": {"Cl 3p": 82, "Co 3d": 16, "the rest": 1}, "shares_of_the_lowest_empty_state_percent": {"Co 3d": 93, "Cl 3p": 3, "Y 4d": 2, "the rest": 2}, "other_spins_edge_below_the_valence_band_top_eV": 0.07, "other_spins_edge_above_the_conduction_band_bottom_eV": 1.6, "top_and_bottom_have_opposite_spins": true}, "ground_state": {"method": "r²SCAN+U+rVV10", "program": "our DFT code", "energy_above_hull_meV_per_atom": 53, "magnetic_order": "ferromagnetic", "kind_of_order_is_decided_in_this_method": false}, "notes_on_the_results": {"notes": ["Part of Y 4d lies far down, among the s bands, which pull its lower mark down to −13.7 eV, and can pull its centre too, which comes out at −3.65 eV, so neither is given as a value.", "The highest energy at which Cs 5p holds most of the states is −5.97 eV, and the next band begins 1.65 eV above that.", "The remaining notes are on the crystal's structure and ground state.", "The crystal's relaxation began in space group P312 with 9 atoms in the primitive cell, and didn't keep that symmetry.", "The magnetic order is undecided, since the lowest states are too close to rank with confidence.", "The electrons with a U may settle in several states, and this is the lowest that a search found in this cell."]}, "run_times": {"this_property": ["Our DFT code, r²SCAN+U+rVV10 single point with density of states (9 atoms, 100 k-points, 700-point k-mesh for the density of states, spin-polarised): 1.8 min on 16 vCPUs (Intel Xeon)."]}}